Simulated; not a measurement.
{"material": "amorphous SiO₂/largely crystalline HfO₂ with an oxide layer of 75% Cs and 25% Ga", "family": "dipole layers between amorphous silica and largely crystalline hafnia", "design": {"dopant": "Ga", "codopant": "Cs", "share": 75}, "added_cations_1e14_per_cm2": {"Cs": 5.44, "Ga": 1.81}, "method": "Learned potentials made this structure. NEP89 quenched the two films, and PET-MAD relaxed them, and then, with every mass set to 25 u, melted the middle of the stack at 5000 K, held it at 3200 K for 4.5 ps, cooled it to 1400 K in 9 ps and then to 100 K, and relaxed it. r²SCAN at 500 eV (PAW, Γ point, dipole correction) then relaxed it for up to 12 steps, towards 0.12 eV/Å. Atoms tagged 0 stayed where the potentials put them, and those tagged 2 moved as one body. The undoped stacks' and crystalline oxides' values were calculated beforehand in the DFT code, with the same PAW files. A threshold shift is the vacuum step of a blank, which is the same stack with a layer of HfO₂, less this stack's.", "check_against_measurements": "This method missed its check: for six elements, differences between mean shifts were 0.32 V off, where 0.25 was allowed and predicting no change gives 0.44. That supports a large change's direction, and not its size. The other quantities are unchecked. No measured shift was compared for Cs. No measured shift was compared for Ga.", "limits": "There is no silicon channel, gate metal or fixed charge, and the layer was put at the interface by hand. The potentials have no explicit long-range electrostatics. PET-MAD's energies favour large dipoles more than r²SCAN's do, so it probably exaggerates differences between layers. The slab's free faces can set its gap. The melt's height is fixed by an assumed volume for each oxide, which the added thickness mostly repeats.", "note": "This is one small glass. Its step scatters from glass to glass by 0.6 to 1.2 V, depending on the layer, so only the mean of many is a prediction. A state's shares are as the DFT code divides it among the atoms, and another division would give other shares.", "zero_of_the_shifts": "The blank only adds HfO₂ to HfO₂, which should shift nothing, yet its vacuum step lies 0.26 ± 0.05 V from that of the stack with no layer, for an unknown cause. So the zero of these shifts is unsure by about that much, and those from the blank were mostly more negative than the measured ones.", "threshold_shift_of_all_cells_V": {"mean": -1.679, "standard_error": 0.126, "cells": 123, "mean_from_the_stack_with_no_layer": -1.419}, "r2SCAN": {"vacuum_step_hafnia_less_silica_eV": -0.373, "slab_gap_eV": 4.093, "highest_filled_state_shares": {"O": 0.91, "Si": 0.01, "Hf": 0.04, "Cs": 0.03, "Ga": 0.01}, "lowest_empty_state_shares": {"O": 0.59, "Si": 0.05, "Hf": 0.07, "Cs": 0.15, "Ga": 0.14}, "threshold_shift_V": -0.423, "largest_force_left_eV_per_angstrom": 0.076, "dopants": {"Cs": {"effective_coordination_number": 6.19, "oxygen_bond_angstrom": 3.163, "share_of_its_oxygens_on_Si": 0.5, "share_of_its_oxygens_on_Hf": 0.46}, "Ga": {"effective_coordination_number": 3.47, "oxygen_bond_angstrom": 1.81, "share_of_its_oxygens_on_Si": 0.33, "share_of_its_oxygens_on_Hf": 0.5}}, "Si_O_Si_bridges": 47, "oxygens_on_one_Si": 3, "O_O_bonds": 0}, "structure_from_the_learned_potentials": {"cell_angstrom": [10.5, 10.5, 30.0], "elements": "O Si O O Si O O O Si O O O Si Si O O Si O O Si Si Si O O O O O O O Si Si O O Si O Si Si O Si O O O O O O O Si O O Si O Si O Si O Si O O O Si O O O Si O O Si Si O O O O O O Hf O O Hf O Hf O Hf O O Hf O O O O O O Hf O O Hf Hf O O Hf O Hf O O O O O O Hf Hf Hf O Hf O Hf Hf O Hf O O O O Hf O O O Hf Hf O O Hf O O O Hf O O Hf O O O Hf O O O Cs Cs Cs O O Ga Cs Ga O O Cs O O Cs", "tags": "11101001111001111000000001101101110011010000100011111010011010010000101122212222121121212211212111112211211111222112112211221221122212111222122111111111111111", "positions_angstrom": [[0.548, 8.665, 12.572], [9.749, 9.688, 12.7], [5.938, 6.128, 9.226], [5.727, 4.44, 7.383], [4.194, 8.259, 11.695], [9.86, 3.636, 5.984], [4.069, 10.345, 7.722], [7.581, 7.81, 10.461], [0.942, 1.734, 12.974], [6.875, 3.892, 9.781], [5.681, 7.954, 12.365], [3.89, 1.062, 5.38], [5.192, 7.603, 6.168], [6.186, 1.096, 10.881], [1.113, 4.624, 10.034], [3.22, 5.776, 9.241], [1.598, 6.031, 9.359], [2.062, 2.992, 5.732], [9.553, 6.292, 6.142], [6.739, 4.906, 8.541], [4.602, 10.347, 6.177], [10.162, 10.208, 6.609], [0.714, 2.523, 7.92], [4.682, 3.587, 5.295], [3.867, 2.398, 7.638], [8.217, 8.882, 12.83], [1.018, 1.76, 14.569], [0.279, 1.008, 5.812], [8.812, 2.182, 9.019], [8.597, 8.732, 9.505], [3.622, 2.554, 6.018], [1.273, 7.183, 10.449], [4.919, 1.598, 11.787], [7.051, 8.664, 11.725], [6.201, 0.14, 6.344], [4.479, 6.776, 9.011], [1.327, 7.298, 12.117], [0.535, 2.049, 10.312], [4.22, 1.172, 8.664], [3.183, 1.043, 9.91], [7.399, 4.626, 5.407], [4.439, 8.884, 5.47], [8.222, 4.952, 7.854], [5.248, 6.187, 5.373], [5.698, 1.303, 9.336], [1.017, 6.368, 7.849], [5.783, 4.693, 5.791], [9.318, 7.638, 8.477], [0.842, 6.046, 12.924], [0.325, 3.556, 10.93], [10.31, 0.737, 12.391], [3.515, 0.807, 11.484], [9.689, 9.99, 14.407], [8.778, 4.847, 6.308], [6.461, 10.071, 11.202], [7.301, 9.563, 6.847], [8.658, 9.953, 6.068], [0.754, 3.302, 12.466], [3.008, 7.415, 12.404], [10.303, 7.266, 7.233], [7.465, 1.975, 11.295], [10.142, 0.188, 8.164], [4.367, 7.405, 7.538], [8.13, 2.988, 10.229], [7.586, 9.566, 8.45], [0.325, 8.695, 6.579], [10.347, 1.604, 8.931], [0.586, 2.57, 6.304], [9.235, 3.931, 10.946], [6.732, 8.081, 6.445], [9.384, 9.592, 10.622], [4.33, 7.939, 10.122], [8.696, 9.27, 22.69], [5.196, 6.548, 22.889], [1.697, 8.022, 24.275], [9.037, 7.54, 19.66], [3.438, 1.626, 24.699], [10.443, 0.185, 23.169], [5.19, 4.018, 22.693], [10.443, 5.434, 23.176], [8.732, 5.015, 19.032], [5.199, 8.021, 24.28], [3.333, 5.325, 21.047], [6.82, 1.346, 16.86], [6.944, 0.184, 23.176], [5.22, 5.642, 19.391], [6.942, 1.623, 24.704], [8.462, 10.362, 18.937], [10.446, 9.317, 24.642], [1.694, 6.547, 22.887], [1.414, 7.457, 19.695], [8.794, 3.683, 20.526], [1.693, 1.298, 22.883], [8.727, 2.408, 18.907], [8.69, 2.77, 24.28], [1.854, 9.31, 20.431], [3.41, 10.442, 21.112], [3.698, 5.872, 17.308], [6.882, 1.497, 18.868], [6.819, 6.375, 17.488], [1.691, 2.77, 24.276], [6.95, 9.317, 24.652], [1.672, 4.901, 18.955], [10.36, 0.969, 17.005], [3.446, 6.878, 24.699], [5.375, 0.176, 18.935], [3.505, 2.854, 20.283], [5.214, 3.87, 20.515], [10.209, 0.944, 18.946], [3.217, 6.356, 19.265], [10.443, 1.623, 24.7], [3.444, 5.434, 23.174], [8.695, 6.548, 22.888], [5.466, 4.983, 17.3], [1.753, 3.759, 20.63], [8.693, 1.301, 22.887], [10.462, 6.186, 18.951], [3.759, 8.248, 19.757], [3.448, 9.32, 24.651], [10.448, 6.875, 24.703], [7.089, 5.182, 21.061], [8.472, 9.234, 20.591], [5.202, 9.268, 22.694], [5.194, 1.297, 22.89], [6.653, 8.13, 20.3], [8.697, 8.021, 24.277], [6.944, 5.433, 23.177], [10.442, 5.031, 21.046], [1.515, 10.43, 18.895], [3.444, 0.184, 23.173], [6.934, 4.066, 24.654], [1.7, 9.269, 22.69], [0.241, 2.471, 20.324], [5.19, 2.772, 24.279], [6.953, 0.034, 21.1], [10.375, 10.128, 20.902], [5.152, 9.546, 20.498], [8.685, 4.02, 22.696], [6.948, 6.874, 24.705], [1.691, 4.019, 22.693], [7.255, 6.42, 19.453], [10.436, 4.066, 24.65], [3.439, 4.069, 24.651], [6.866, 2.688, 20.637], [8.604, 5.498, 13.555], [3.342, 1.593, 17.402], [7.589, 8.977, 16.238], [10.492, 6.583, 17.126], [2.446, 1.438, 12.45], [9.899, 1.132, 15.257], [3.981, 4.474, 12.253], [7.227, 2.677, 15.768], [3.735, 9.781, 11.864], [5.666, 3.298, 18.46], [1.298, 4.63, 15.567], [8.752, 2.553, 14.884], [6.057, 4.038, 15.609], [1.432, 8.715, 15.954]]}, "structure_after_r2SCAN": {"cell_angstrom": [10.5, 10.5, 30.0], "elements": "O Si O O Si O O O Si O O O Si Si O O Si O O Si Si Si O O O O O O O Si Si O O Si O Si Si O Si O O O O O O O Si O O Si O Si O Si O Si O O O Si O O O Si O O Si Si O O O O O O Hf O O Hf O Hf O Hf O O Hf O O O O O O Hf O O Hf Hf O O Hf O Hf O O O O O O Hf Hf Hf O Hf O Hf Hf O Hf O O O O Hf O O O Hf Hf O O Hf O O O Hf O O Hf O O O Hf O O O Cs Cs Cs O O Ga Cs Ga O O Cs O O Cs", "tags": "11101001111001111000000001101101110011010000100011111010011010010000101122212222121121212211212111112211211111222112112211221221122212111222122111111111111111", "positions_angstrom": [[0.484, 8.525, 12.53], [9.653, 9.525, 12.509], [5.928, 6.118, 9.218], [5.727, 4.44, 7.383], [4.1, 8.193, 11.677], [9.86, 3.636, 5.984], [4.069, 10.345, 7.722], [7.45, 7.776, 10.342], [0.854, 1.586, 12.908], [6.872, 3.873, 9.763], [5.582, 7.857, 12.326], [3.89, 1.062, 5.38], [5.192, 7.603, 6.168], [6.165, 1.045, 10.899], [1.108, 4.582, 10.017], [3.227, 5.755, 9.218], [1.607, 5.985, 9.341], [2.062, 2.992, 5.732], [9.553, 6.292, 6.142], [6.739, 4.906, 8.541], [4.602, 10.347, 6.177], [10.162, 10.208, 6.609], [0.714, 2.523, 7.92], [4.682, 3.587, 5.295], [3.867, 2.398, 7.638], [8.164, 8.587, 12.71], [0.807, 1.564, 14.502], [0.279, 1.008, 5.812], [8.805, 2.159, 9.019], [8.536, 8.675, 9.489], [3.622, 2.554, 6.018], [1.243, 7.146, 10.398], [4.894, 1.527, 11.809], [6.946, 8.542, 11.673], [6.201, 0.14, 6.344], [4.479, 6.776, 9.011], [1.262, 7.18, 12.06], [0.538, 2.039, 10.303], [4.22, 1.172, 8.664], [3.181, 1.018, 9.91], [7.399, 4.626, 5.407], [4.439, 8.884, 5.47], [8.222, 4.952, 7.854], [5.248, 6.187, 5.373], [5.693, 1.273, 9.349], [1.017, 6.368, 7.849], [5.783, 4.693, 5.791], [9.318, 7.638, 8.477], [0.772, 5.882, 12.79], [0.311, 3.542, 10.945], [10.287, 0.585, 12.246], [3.482, 0.754, 11.49], [9.474, 9.849, 14.194], [8.778, 4.847, 6.308], [6.447, 10.021, 11.237], [7.301, 9.563, 6.847], [8.658, 9.953, 6.068], [0.698, 3.187, 12.471], [2.934, 7.318, 12.369], [10.303, 7.266, 7.233], [7.445, 1.937, 11.284], [10.142, 0.188, 8.164], [4.367, 7.405, 7.538], [8.111, 2.962, 10.229], [7.586, 9.566, 8.45], [0.325, 8.695, 6.579], [10.347, 1.604, 8.931], [0.586, 2.57, 6.304], [9.218, 3.906, 10.941], [6.732, 8.081, 6.445], [9.339, 9.466, 10.65], [4.278, 7.949, 10.094], [8.158, 8.705, 22.347], [4.658, 5.982, 22.546], [1.159, 7.456, 23.932], [8.503, 7.004, 19.347], [2.9, 1.06, 24.356], [9.905, -0.38, 22.826], [4.651, 3.452, 22.349], [9.905, 4.868, 22.833], [8.201, 4.488, 18.683], [4.66, 7.455, 23.936], [2.795, 4.796, 20.698], [6.424, 0.879, 16.49], [6.406, -0.382, 22.833], [4.693, 5.097, 19.047], [6.404, 1.058, 24.361], [7.978, 9.835, 18.586], [9.908, 8.751, 24.299], [1.156, 5.981, 22.544], [0.89, 6.92, 19.339], [8.246, 3.17, 20.197], [1.155, 0.732, 22.54], [8.203, 1.876, 18.626], [8.152, 2.204, 23.937], [1.332, 8.753, 20.111], [2.887, 9.9, 20.762], [3.207, 5.408, 16.959], [6.372, 0.971, 18.517], [6.303, 5.883, 17.154], [1.152, 2.204, 23.933], [6.411, 8.751, 24.309], [1.13, 4.396, 18.587], [9.996, 0.67, 16.794], [2.908, 6.312, 24.356], [4.886, -0.383, 18.543], [2.957, 2.332, 19.92], [4.672, 3.324, 20.168], [9.721, 0.439, 18.691], [2.692, 5.837, 18.925], [9.905, 1.057, 24.357], [2.906, 4.868, 22.831], [8.157, 5.982, 22.545], [4.959, 4.489, 16.974], [1.218, 3.261, 20.283], [8.155, 0.735, 22.544], [9.914, 5.682, 18.595], [3.232, 7.714, 19.416], [2.91, 8.754, 24.307], [9.909, 6.309, 24.36], [6.555, 4.636, 20.716], [7.939, 8.709, 20.246], [4.663, 8.702, 22.351], [4.656, 0.731, 22.547], [6.123, 7.606, 19.956], [8.159, 7.455, 23.934], [6.405, 4.867, 22.834], [9.905, 4.509, 20.699], [0.988, 9.851, 18.571], [2.905, -0.382, 22.83], [6.396, 3.5, 24.31], [1.162, 8.703, 22.346], [-0.272, 1.955, 20.028], [4.652, 2.206, 23.935], [6.421, -0.497, 20.745], [9.848, 9.597, 20.581], [4.627, 9.024, 20.136], [8.147, 3.454, 22.352], [6.41, 6.308, 24.361], [1.153, 3.453, 22.35], [6.725, 5.898, 19.126], [9.898, 3.5, 24.306], [2.901, 3.503, 24.307], [6.305, 2.144, 20.286], [8.46, 5.362, 13.672], [2.801, 1.074, 17.061], [7.346, 8.52, 15.947], [9.898, 6.169, 16.781], [2.41, 1.368, 12.473], [9.617, 0.952, 15.06], [3.819, 4.362, 12.594], [6.827, 2.274, 15.484], [3.667, 9.72, 11.877], [5.156, 2.773, 18.094], [1.007, 4.321, 15.409], [8.421, 2.326, 14.708], [5.599, 3.586, 15.265], [1.029, 8.334, 15.786]]}, "run_times": ["melt and quench of 2 cells with the learned potential PET-MAD, 64 runs (158 atoms): 3,193 to 6,081 s each on 4 vCPUs (AMD EPYC).", "r²SCAN relaxation, 125 runs (158 atoms): 126 to 1,366 s each on 16 vCPUs (AMD EPYC, Intel Xeon).", "HSE06 single point, 4 runs (158 atoms): 643 to 978 s each on 16 vCPUs (AMD EPYC, Intel Xeon)."]}